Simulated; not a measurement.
{"formula": "Y5Sc3S8", "space_group": "R-3m", "property": "optical response and colour of a metal", "method": {"name": "r²SCAN", "program": "dft", "known_error": "In our tests on 21 metals, its reflectance near 633 nm missed the measured one by 4 percentage points in the median, but by 19 to 28 in copper, TiN and AuAl₂, and in an earlier test by 38 in VN."}, "notes": ["The spectrum is that of independent particles, without local fields or spin–orbit coupling. The free electrons' damping isn't calculated, but taken as 0.1 eV. The transitions between bands are smeared by 0.1 eV, and their lifetimes, which would smooth peaks and dips, are left out.", "A reflectance is a flat surface's at normal incidence, and the colour is that of its mirror reflection in daylight. They and ε are means over polarisations. The film is free-standing and has that mean ε, and the sunlight is AM1.5G. The sphere is far smaller than the wavelength, and a value for a range is a mean over photon energy.", "The lowest plasmon is taken as the first energy at which ε₁ rises through zero with an ε₂ under 2, or under 5 if that zero is sharp. The strongest peak of energy loss can lie far higher."], "structure": {"cell": {"a": 7.66, "c": 18.738}, "sites": [["Y", "3a", 0, 0, 0], ["Y", "3b", 0, 0, 0.5], ["Y", "9d", 0.5, 0, 0.5], ["Sc", "9e", 0.5, 0, 0], ["S", "6c", 0, 0, 0.2554], ["S", "18h", 0.163, 0.837, 0.587]], "relaxed_in": "r²SCAN", "starting_structure": "a calculated one from the Alexandria database"}, "values": {"unscreened_plasma_energy_of_free_electrons_eV": 6.05, "polarisation_of_plasmon_and_onset": "none, as they are those of the mean ε", "lowest_plasmon_eV": 2.97, "interband_onset_eV": null, "width_of_clear_window_above_plasmon_eV": 0.0, "reflectance_percent": {"450 nm": 35, "550 nm": 73, "633 nm": 83, "650 nm": 85}, "permittivity_at_633_nm": {"ε1": -6.9, "ε2": 1.9}, "interband_ε2": {"0.5 eV": 12, "0.75 eV": 4.1, "1 eV": 2.5, "1.25 eV": 2.1, "1.5 eV": 1.8, "2 eV": 1.4, "3 eV": 1.2, "5 eV": 3.8}, "plasmonic_quality_−ε1/ε2_at_633_nm": 3.5, "colour_CIELAB": {"L*": 88, "a*": -3, "b*": 36, "C*": 36}, "sunlight_absorbed_by_an_opaque_piece_percent": 23, "daylight_through_a_10_nm_film_percent": 78, "width_of_hyperbolic_range_eV": 0.0, "absorption_of_a_small_sphere_in_water_um2_per_um3": {"400 to 700 nm": 64, "700 to 1350 nm": 2.8}, "mean_interband_ε2_from_800_to_2500_nm": 3.5}, "ground_state": {"method": "r²SCAN", "program": "dft", "energy_above_hull_meV_per_atom": 24, "magnetic_order": "none"}, "notes_on_the_results": {"notes": ["The free electrons' plasma energy is 6.05 eV (6.0 across c and 6.1 along c). With the transitions between bands, the lowest plasmon lies at 2.97 eV, where the mean ε₁ rises through zero and ε₂, with the free electrons' part, is 1.3. By axis, the lowest plasmons are: 2.98 eV across c and 2.96 eV along c.", "The mean ε₂ of the transitions between bands is already over 1 at 0.3 eV, the lowest energy that is looked at, so no onset is given. But it falls under 1 higher up. Counting only energies below 5 eV, it stays there longest from 3.21 eV, and that stretch ends at 4.13 eV. It is over 1 at the plasmon, so no clear window, in which it would stay under 1, opens there.", "Between 0.5 and 5 eV, a small sphere of it in water absorbs with its most prominent peak at 2.31 eV, where its cross-section for each volume is 155 μm² per μm³ and ε is −3.5 + 1.5i. The sphere's plasmon needs ε₁ near −3.5 and a small ε₂."]}, "run_times": {"this_property": ["r²SCAN single point with independent-particle optics (16 atoms, 6×6×6 k-mesh, 202 bands, k·p interpolation between the k-points): 2.3 min on 4 vCPUs (AMD EPYC)."]}}